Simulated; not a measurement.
{"formula": "GdTiO3", "space_group": "Pnma", "property": "shifts of the vibrations at Γ with pressure", "method": {"name": "harmonic modes at Γ, from force constants by displacements in r²SCAN+U, in cells with 2% less and more volume, with the shape and atoms relaxed, in the same magnetic order", "program": "The DFT code, with our own scripts for the modes and their slopes", "known_error": "We haven't tested a magnet's slopes against measurement, but in 14 insulators without moments, half of 62 measured slopes, all under 10 cm⁻¹ per GPa, were met within 0.4."}, "notes": ["A Grüneisen parameter is −d ln ν/d ln V, and a slope is that times the frequency over the bulk modulus, both at zero pressure and 0 K.", "In our tests, two codes' Grüneisen parameters differed by up to 0.15 for lines above 170 cm⁻¹, and mostly by up to 0.4 for those from 90 to 150, and none under 90 was compared. For a line near 90 cm⁻¹ that pressure softens fast, they were −5.9 and −4.4.", "Polar modes are taken at their transverse frequencies.", "The remaining notes are on the crystal's structure and ground state.", "In our tests on oxides, the gap in r²SCAN with a U missed measured ones by 0.5 eV on average, and was about as often too wide as too narrow.", "r²SCAN+U can choose the wrong magnetic order, or give one to a crystal that really has none."], "caution": "The crystal's structure or ground state is in some doubt; see the notes after the results.", "values": {"highest_mode_slope_cm-1_per_GPa": 4.5, "highest_mode_gruneisen_parameter": 1.33, "least_gruneisen_parameter_of_modes_from_50_cm-1": 0.51, "modes": [{"frequency_cm-1": 89, "symmetry": "Au", "allowed_in": "neither Raman nor infrared", "gruneisen_parameter": 2.0, "slope_cm-1_per_GPa": 0.9, "kinetic_energy_and_motion": "Gd 92%"}, {"frequency_cm-1": 106, "symmetry": "B2g", "allowed_in": "Raman", "gruneisen_parameter": 1.4, "slope_cm-1_per_GPa": 0.8, "kinetic_energy_and_motion": "Gd 96%"}, {"frequency_cm-1": 108, "symmetry": "Ag", "allowed_in": "Raman", "gruneisen_parameter": 1.1, "slope_cm-1_per_GPa": 0.7, "kinetic_energy_and_motion": "Gd 96%"}, {"frequency_cm-1": 109, "symmetry": "B3u", "allowed_in": "infrared", "gruneisen_parameter": 1.7, "slope_cm-1_per_GPa": 1.0, "kinetic_energy_and_motion": "Gd 85%"}, {"frequency_cm-1": 118, "symmetry": "B3g", "allowed_in": "Raman", "gruneisen_parameter": 3.1, "slope_cm-1_per_GPa": 1.9, "kinetic_energy_and_motion": "Gd 97%"}, {"frequency_cm-1": 119, "symmetry": "B1u", "allowed_in": "infrared", "gruneisen_parameter": 2.0, "slope_cm-1_per_GPa": 1.2, "kinetic_energy_and_motion": "Gd 86%"}, {"frequency_cm-1": 128, "symmetry": "Ag", "allowed_in": "Raman", "gruneisen_parameter": 2.6, "slope_cm-1_per_GPa": 1.8, "kinetic_energy_and_motion": "Gd 95%"}, {"frequency_cm-1": 132, "symmetry": "B1g", "allowed_in": "Raman", "gruneisen_parameter": 3.6, "slope_cm-1_per_GPa": 2.5, "kinetic_energy_and_motion": "Gd 92%"}, {"frequency_cm-1": 159, "symmetry": "B2g", "allowed_in": "Raman", "gruneisen_parameter": 1.5, "slope_cm-1_per_GPa": 1.3, "kinetic_energy_and_motion": "Gd 99%"}, {"frequency_cm-1": 160, "symmetry": "B2u", "allowed_in": "infrared", "gruneisen_parameter": 3.3, "slope_cm-1_per_GPa": 2.8, "kinetic_energy_and_motion": "O 44%, Gd 32%, Ti 24%"}, {"frequency_cm-1": 176, "symmetry": "Au", "allowed_in": "neither Raman nor infrared", "gruneisen_parameter": 1.82, "slope_cm-1_per_GPa": 1.7, "kinetic_energy_and_motion": "O 48%, Ti 46%"}, {"frequency_cm-1": 181, "symmetry": "B1u", "allowed_in": "infrared", "gruneisen_parameter": 2.33, "slope_cm-1_per_GPa": 2.3, "kinetic_energy_and_motion": "O 36%, Gd 35%, Ti 29%"}, {"frequency_cm-1": 196, "symmetry": "B2u", "allowed_in": "infrared", "gruneisen_parameter": 0.96, "slope_cm-1_per_GPa": 1.0, "kinetic_energy_and_motion": "Ti 73%, O 24%"}, {"frequency_cm-1": 205, "symmetry": "B3u", "allowed_in": "infrared", "gruneisen_parameter": 1.9, "slope_cm-1_per_GPa": 2.1, "kinetic_energy_and_motion": "Ti 38%, Gd 37%, O 25%"}, {"frequency_cm-1": 227, "symmetry": "Au", "allowed_in": "neither Raman nor infrared", "gruneisen_parameter": 0.51, "slope_cm-1_per_GPa": 0.6, "kinetic_energy_and_motion": "Ti 90%"}, {"frequency_cm-1": 245, "symmetry": "B1g", "allowed_in": "Raman", "gruneisen_parameter": 2.66, "slope_cm-1_per_GPa": 3.5, "kinetic_energy_and_motion": "O 96%"}, {"frequency_cm-1": 259, "symmetry": "Ag", "allowed_in": "Raman", "gruneisen_parameter": 1.81, "slope_cm-1_per_GPa": 2.5, "kinetic_energy_and_motion": "O 95%"}, {"frequency_cm-1": 269, "symmetry": "B3u", "allowed_in": "infrared", "gruneisen_parameter": 2.12, "slope_cm-1_per_GPa": 3.0, "kinetic_energy_and_motion": "Ti 52%, O 47%"}, {"frequency_cm-1": 279, "symmetry": "B3g", "allowed_in": "Raman", "gruneisen_parameter": 2.79, "slope_cm-1_per_GPa": 4.1, "kinetic_energy_and_motion": "O 99%"}, {"frequency_cm-1": 280, "symmetry": "Au", "allowed_in": "neither Raman nor infrared", "gruneisen_parameter": 1.38, "slope_cm-1_per_GPa": 2.1, "kinetic_energy_and_motion": "O 68%, Ti 32%"}, {"frequency_cm-1": 286, "symmetry": "B1g", "allowed_in": "Raman", "gruneisen_parameter": 3.11, "slope_cm-1_per_GPa": 4.7, "kinetic_energy_and_motion": "O 100%"}, {"frequency_cm-1": 287, "symmetry": "B2g", "allowed_in": "Raman", "gruneisen_parameter": 0.92, "slope_cm-1_per_GPa": 1.4, "kinetic_energy_and_motion": "O 99%"}, {"frequency_cm-1": 297, "symmetry": "B3u", "allowed_in": "infrared", "gruneisen_parameter": 0.63, "slope_cm-1_per_GPa": 1.0, "kinetic_energy_and_motion": "O 78%, Ti 17%"}, {"frequency_cm-1": 299, "symmetry": "B1u", "allowed_in": "infrared", "gruneisen_parameter": 2.07, "slope_cm-1_per_GPa": 3.3, "kinetic_energy_and_motion": "Ti 55%, O 38%"}, {"frequency_cm-1": 300, "symmetry": "Ag", "allowed_in": "Raman", "gruneisen_parameter": 1.06, "slope_cm-1_per_GPa": 1.7, "kinetic_energy_and_motion": "O 99%"}, {"frequency_cm-1": 317, "symmetry": "B2g", "allowed_in": "Raman", "gruneisen_parameter": 1.73, "slope_cm-1_per_GPa": 2.9, "kinetic_energy_and_motion": "O 97%"}, {"frequency_cm-1": 319, "symmetry": "B2u", "allowed_in": "infrared", "gruneisen_parameter": 1.2, "slope_cm-1_per_GPa": 2.0, "kinetic_energy_and_motion": "Ti 53%, O 45%"}, {"frequency_cm-1": 320, "symmetry": "B1u", "allowed_in": "infrared", "gruneisen_parameter": 0.61, "slope_cm-1_per_GPa": 1.1, "kinetic_energy_and_motion": "O 57%, Ti 41%"}, {"frequency_cm-1": 333, "symmetry": "B1u", "allowed_in": "infrared", "gruneisen_parameter": 0.57, "slope_cm-1_per_GPa": 1.0, "kinetic_energy_and_motion": "O 76%, Ti 22%"}, {"frequency_cm-1": 337, "symmetry": "B2u", "allowed_in": "infrared", "gruneisen_parameter": 1.03, "slope_cm-1_per_GPa": 1.9, "kinetic_energy_and_motion": "Ti 94%"}, {"frequency_cm-1": 343, "symmetry": "B3u", "allowed_in": "infrared", "gruneisen_parameter": 1.06, "slope_cm-1_per_GPa": 1.9, "kinetic_energy_and_motion": "Ti 50%, O 42%"}, {"frequency_cm-1": 346, "symmetry": "Au", "allowed_in": "neither Raman nor infrared", "gruneisen_parameter": 1.41, "slope_cm-1_per_GPa": 2.6, "kinetic_energy_and_motion": "Ti 62%, O 38%"}, {"frequency_cm-1": 357, "symmetry": "B3u", "allowed_in": "infrared", "gruneisen_parameter": 1.88, "slope_cm-1_per_GPa": 3.6, "kinetic_energy_and_motion": "Ti 51%, O 48%; stretches Ti–O"}, {"frequency_cm-1": 363, "symmetry": "B3g", "allowed_in": "Raman", "gruneisen_parameter": 4.86, "slope_cm-1_per_GPa": 9.4, "kinetic_energy_and_motion": "O 98%; stretches Ti–O"}, {"frequency_cm-1": 367, "symmetry": "B2u", "allowed_in": "infrared", "gruneisen_parameter": 2.02, "slope_cm-1_per_GPa": 3.9, "kinetic_energy_and_motion": "O 77%, Ti 22%; stretches Ti–O"}, {"frequency_cm-1": 367, "symmetry": "Au", "allowed_in": "neither Raman nor infrared", "gruneisen_parameter": 1.53, "slope_cm-1_per_GPa": 3.0, "kinetic_energy_and_motion": "O 50%, Ti 48%; stretches Ti–O"}, {"frequency_cm-1": 387, "symmetry": "Ag", "allowed_in": "Raman", "gruneisen_parameter": 1.3, "slope_cm-1_per_GPa": 2.7, "kinetic_energy_and_motion": "O 99%"}, {"frequency_cm-1": 397, "symmetry": "B1u", "allowed_in": "infrared", "gruneisen_parameter": 1.32, "slope_cm-1_per_GPa": 2.8, "kinetic_energy_and_motion": "Ti 58%, O 38%; stretches Ti–O"}, {"frequency_cm-1": 408, "symmetry": "B1u", "allowed_in": "infrared", "gruneisen_parameter": 1.59, "slope_cm-1_per_GPa": 3.5, "kinetic_energy_and_motion": "Ti 54%, O 44%; stretches Ti–O"}, {"frequency_cm-1": 432, "symmetry": "B3g", "allowed_in": "Raman", "gruneisen_parameter": 1.23, "slope_cm-1_per_GPa": 2.8, "kinetic_energy_and_motion": "O 100%"}, {"frequency_cm-1": 435, "symmetry": "Ag", "allowed_in": "Raman", "gruneisen_parameter": 1.72, "slope_cm-1_per_GPa": 4.0, "kinetic_energy_and_motion": "O 99%; stretches Ti–O"}, {"frequency_cm-1": 436, "symmetry": "B3u", "allowed_in": "infrared", "gruneisen_parameter": 1.09, "slope_cm-1_per_GPa": 2.5, "kinetic_energy_and_motion": "O 70%, Ti 29%; stretches Ti–O"}, {"frequency_cm-1": 461, "symmetry": "B2g", "allowed_in": "Raman", "gruneisen_parameter": 1.14, "slope_cm-1_per_GPa": 2.8, "kinetic_energy_and_motion": "O 100%"}, {"frequency_cm-1": 481, "symmetry": "Au", "allowed_in": "neither Raman nor infrared", "gruneisen_parameter": 2.33, "slope_cm-1_per_GPa": 6.0, "kinetic_energy_and_motion": "O 90%; stretches Ti–O"}, {"frequency_cm-1": 482, "symmetry": "B1g", "allowed_in": "Raman", "gruneisen_parameter": 2.32, "slope_cm-1_per_GPa": 6.0, "kinetic_energy_and_motion": "O 98%; stretches Ti–O"}, {"frequency_cm-1": 482, "symmetry": "B2u", "allowed_in": "infrared", "gruneisen_parameter": 2.18, "slope_cm-1_per_GPa": 5.6, "kinetic_energy_and_motion": "O 91%; stretches Ti–O"}, {"frequency_cm-1": 488, "symmetry": "B1u", "allowed_in": "infrared", "gruneisen_parameter": 1.08, "slope_cm-1_per_GPa": 2.8, "kinetic_energy_and_motion": "O 97%"}, {"frequency_cm-1": 500, "symmetry": "B3u", "allowed_in": "infrared", "gruneisen_parameter": 1.86, "slope_cm-1_per_GPa": 5.0, "kinetic_energy_and_motion": "O 93%; stretches Ti–O"}, {"frequency_cm-1": 502, "symmetry": "B2g", "allowed_in": "Raman", "gruneisen_parameter": 0.89, "slope_cm-1_per_GPa": 2.4, "kinetic_energy_and_motion": "O 100%"}, {"frequency_cm-1": 503, "symmetry": "Ag", "allowed_in": "Raman", "gruneisen_parameter": 1.73, "slope_cm-1_per_GPa": 4.6, "kinetic_energy_and_motion": "O 100%; stretches Ti–O"}, {"frequency_cm-1": 515, "symmetry": "Au", "allowed_in": "neither Raman nor infrared", "gruneisen_parameter": 2.12, "slope_cm-1_per_GPa": 5.8, "kinetic_energy_and_motion": "O 91%; stretches Ti–O"}, {"frequency_cm-1": 524, "symmetry": "B2u", "allowed_in": "infrared", "gruneisen_parameter": 2.21, "slope_cm-1_per_GPa": 6.2, "kinetic_energy_and_motion": "O 95%; stretches Ti–O"}, {"frequency_cm-1": 525, "symmetry": "B1u", "allowed_in": "infrared", "gruneisen_parameter": 1.46, "slope_cm-1_per_GPa": 4.1, "kinetic_energy_and_motion": "O 91%; stretches Ti–O"}, {"frequency_cm-1": 539, "symmetry": "B3u", "allowed_in": "infrared", "gruneisen_parameter": 0.95, "slope_cm-1_per_GPa": 2.7, "kinetic_energy_and_motion": "O 74%, Ti 25%"}, {"frequency_cm-1": 603, "symmetry": "B2g", "allowed_in": "Raman", "gruneisen_parameter": 1.09, "slope_cm-1_per_GPa": 3.5, "kinetic_energy_and_motion": "O 100%; stretches Ti–O"}, {"frequency_cm-1": 633, "symmetry": "B1g", "allowed_in": "Raman", "gruneisen_parameter": 1.65, "slope_cm-1_per_GPa": 5.6, "kinetic_energy_and_motion": "O 98%; stretches Ti–O"}, {"frequency_cm-1": 640, "symmetry": "B3g", "allowed_in": "Raman", "gruneisen_parameter": 1.33, "slope_cm-1_per_GPa": 4.5, "kinetic_energy_and_motion": "O 100%; stretches Ti–O"}], "bulk_modulus_GPa": 188, "percent_change_of_axes_for_1_percent_of_volume": {"a": 0.26, "b": 0.38, "c": 0.36}}, "structure": {"cell": {"a": 5.747, "b": 7.658, "c": 5.39}, "sites": [["Gd", "4c", 0.0733, 0.25, 0.4778], ["Ti", "4a", 0, 0, 0], ["O", "4c", 0.4643, 0.25, 0.6157], ["O", "8d", 0.1921, 0.5551, 0.6933]], "relaxed_in": "r²SCAN+U (U = 1.4 eV on Ti)", "starting_structure": "a calculated one from the Materials Project"}, "ground_state": {"method": "r²SCAN+U", "program": "dft", "energy_above_hull_meV_per_atom": 0, "magnetic_order": "ferrimagnetic"}, "notes_on_the_results": {"notes": ["A separate calculation of its harmonic spectrum, by frozen waves, found no imaginary mode at its own wavevectors.", "The remaining notes are on the crystal's structure and ground state.", "The lowest calculated mixture of competing phases rests on the fitted energy of Ti, with which that metal's compounds are usually off by 0.1 eV for each of its atoms, and seldom by over 0.3. Alloys and other metal-rich compounds of Ti are left out in r²SCAN+U, and one of them might lower the mixture."]}, "run_times": {"this_property": ["r²SCAN+U relaxation in a fixed cell, 8 runs (20 atoms, 180 k-points, spin-polarised): from 28 s (2 steps) to 2.1 min (3 steps) on 16 vCPUs, summing to 6.6 min.", "r²SCAN+U finite-difference Γ-point phonons with their ground state, 3 runs (20 atoms, 96 k-points, spin-polarised): 15 to 17 min each on 16 vCPUs, summing to 48 min.", "Together these used 15 vCPU-hours."]}}